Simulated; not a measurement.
{"formula": "Li(H2S)(SH)", "space_group": "C2/m", "property": "effective masses", "method": {"name": "r²SCAN+rVV10 without spin–orbit coupling or phonons, as the bare bands' conductivity masses, averaged over each edge's carriers at 300 K", "program": "The DFT code and BoltzTraP2 26.3.1", "known_error": "In our tests against HSE06 with spin–orbit coupling, r²SCAN's mean masses were 8% off for the electrons of 12 semiconductors and 13% off for the holes of nine, which were mostly too light."}, "notes": ["A carrier's mass is the harmonic mean over directions.", "The distance to the next band is the least at one k-point, among the states within 0.1 eV of the edge.", "Coordinates of k are in the reciprocal axes of the conventional cell.", "The remaining notes are on the crystal's structure and ground state.", "The gap in r²SCAN+rVV10 is typically 20 to 30% too narrow, by our tests."], "structure": {"cell": {"a": 9.443, "b": 10.412, "c": 4.198, "beta": 108.5}, "sites": [["Li", "4g", 0, 0.1409, 0], ["H", "4i", 0.2552, 0, 0.876], ["H", "8j", 0.1127, 0.3522, 0.6086], ["S", "4h", 0, 0.2622, 0.5], ["S", "4i", 0.2158, 0, 0.1572]], "relaxed_in": "r²SCAN+rVV10", "starting_structure": "a calculated one, made by putting other elements into a structure from the Materials Project or the Crystallography Open Database and relaxing it with the learned potential PET-OMat"}, "values": {"electron_mass_mₑ": 0.66, "electron_masses_by_direction_mₑ": {"at 6° from c": 0.4, "along b": 0.92, "at 6° from the normal to the bc plane": 1.0}, "electron_density_of_states_mass_mₑ": 0.66, "effective_density_of_conduction_states_at_300_K_per_cm3": 1.4e+19, "conduction_bottom_at": "Γ", "distance_to_the_next_conduction_band_eV": 0.24, "hole_mass_mₑ": 1.8, "hole_masses_by_direction_mₑ": {"at 19° from the normal to the bc plane": 1.1, "along b": 1.3, "at 19° from c": 19}, "hole_density_of_states_mass_mₑ": 6.5, "effective_density_of_valence_states_at_300_K_per_cm3": 4.2e+20, "valence_top_at": "zone-boundary point k = (0.5, 0.5, 0)", "distance_to_the_next_valence_band_eV": 0.02}, "ground_state": {"method": "r²SCAN+rVV10", "program": "dft", "energy_above_hull_meV_per_atom": 35, "magnetic_order": "none"}, "run_times": {"this_property": ["r²SCAN+rVV10 single point with band energies, 5 runs (12 atoms, 54 k-points): from 6 s (bands at 89 k-points) to 10 s (bands at 320 k-points) on 16 vCPUs (Intel Xeon), summing to 36 s.", "BoltzTraP2, band interpolation and Boltzmann transport (12 atoms, 5 bands, 605 irreducible k-points): 10 s on 4 vCPUs (AMD EPYC).", "Together these used 10 vCPU-minutes."]}}